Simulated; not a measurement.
{"formula": "LaY2S3", "space_group": "P-3m1", "property": "Bader charges", "method": {"name": "r²SCAN, with Bader's analysis of the density", "program": "our DFT code", "known_error": "In our tests on over 100 crystals, our DFT code's and VASP's mean charges of an element differed by 0.01 e in the median, and by about 0.3 e at most, in perchlorates, where our DFT code's match a calculation with all the electrons."}, "notes": ["A Bader charge is not an oxidation state: in a salt it's usually smaller, and in an alloy it also counts how the atoms share the space.", "Our own script averages the atoms' charges, and gives any maximum of the density on a bond between two like atoms of a non-metal or metalloid to those atoms.", "Electrons between the atoms, as in an electride, count as an atom's unless the density has a maximum there."], "values": {"mean_charges_e": {"La": 1.44, "Y": 1.78, "S": -1.66}, "mean_basin_volumes_Å3": {"La": 22.9, "Y": 15.3, "S": 27.2}}, "structure": {"cell": {"a": 3.961, "c": 9.943}, "sites": [["La", "1a", 0, 0, 0], ["Y", "2d", "1/3", "2/3", 0.3375], ["S", "1b", 0, 0, 0.5], ["S", "2d", "1/3", "2/3", 0.8146]], "relaxed_in": "r²SCAN", "starting_structure": "a calculated one from the Open Quantum Materials Database"}, "ground_state": {"method": "r²SCAN", "program": "our DFT code", "energy_above_hull_meV_per_atom": 0, "magnetic_order": "none"}, "run_times": {"this_property": ["Our DFT code, r²SCAN single point with Bader charges (6 atoms, 735 k-points): 11 s on 4 vCPUs (AMD EPYC)."]}}